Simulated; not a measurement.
{"formula": "Ag5In2Ga4", "space_group": "C2/m", "property": "electric field gradients and quadrupole couplings", "method": {"name": "r²SCAN", "program": "dft", "known_error": "In our tests on 74 crystals, 83 quadrupole couplings of various elements lay typically 10% from the measured ones, and within 25% four times in five, though small ones can be far off."}, "notes": ["The gradients are for atoms at rest. Vzz is the tensor's principal value of largest size. A coupling is the size of eQVzz/h, for the isotope's tabulated quadrupole moment Q (Stone, IAEA, INDC(NDS)-0833, 2021). A site's number counts its element's sites in the structure's order.", "Spin–orbit coupling is left out, which can move the gradients at and beside In. In our tests it moved some heavy elements' by next to nothing, and Bi's in Bi₂Se₃ by over half."], "caution": "Some of these results are doubtful; see the notes after them.", "values": {"sites": {"Ag1": {"Vzz_1e21_V_per_m2": 5.38, "asymmetry": 0.59}, "Ag2": {"Vzz_1e21_V_per_m2": 4.88, "asymmetry": 0.71}, "In": {"Vzz_1e21_V_per_m2": 4.11, "asymmetry": 0.68, "isotope": "115In", "quadrupole_coupling_size_MHz": 76.7, "highest_NQR_line_MHz": 12.3}, "Ga1": {"Vzz_1e21_V_per_m2": -3.36, "asymmetry": 0.5, "Vzz_axis": "at 17° to its shortest bond (to Ag)", "isotope": "69Ga", "quadrupole_coupling_size_MHz": 13.9, "highest_NQR_line_MHz": 7.22}, "Ga2": {"Vzz_1e21_V_per_m2": -7.04, "asymmetry": 0.87, "Vzz_axis": "at 43° to its shortest bond (to Ga)", "isotope": "69Ga", "quadrupole_coupling_size_MHz": 29.1, "highest_NQR_line_MHz": 16.3}}}, "structure": {"cell": {"a": 11.508, "b": 5.707, "c": 7.267, "beta": 117.88}, "sites": [["Ag", "2a", 0, 0, 0], ["Ag", "8j", 0.1018, 0.2483, 0.402], ["In", "4i", 0.1601, 0, 0.7859], ["Ga", "4i", 0.2583, 0, 0.2537], ["Ga", "4i", 0.4233, 0, 0.0832]], "relaxed_in": "r²SCAN", "starting_structure": "a calculated one from the Alexandria database"}, "ground_state": {"method": "r²SCAN", "program": "dft", "energy_above_hull_meV_per_atom": 97, "magnetic_order": "none"}, "notes_on_the_results": {"notes": ["By Löwdin's projections, Ga1's p orbital along the axis of Vzz holds 0.84 electrons, and the two across it 0.74 each on average; Ga2's p orbital along the axis of Vzz holds 0.80 electrons, and the two across it 0.69 each on average. These counts move charge from anions to cations, so they compare only between sites with like neighbours, and to about 0.03 electron. In our tests an imbalance of under 0.2 electron followed the gradient poorly.", "At Ag1, Ag2 and In, a coarser mesh of k-points may change the gradient by up to a quarter, or by 0.04 × 10²¹ V/m² where it is small.", "Where the asymmetry is near 1, Vzz's sign and axis say little."]}, "run_times": {"this_property": ["r²SCAN single point with electric field gradients, 2 runs (11 atoms): 13 s (480 k-points) and 28 s (960 k-points) on 16 vCPUs (AMD EPYC).", "r²SCAN single point (11 atoms, 480 k-points): 17 s on 16 vCPUs (AMD EPYC).", "Together these used 15 vCPU-minutes."]}}